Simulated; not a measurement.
{"formula": "Ca2GeO4", "space_group": "I4/mmm", "property": "surface energy and band edges", "of": {"face": "(1 1 0)", "termination": "half a plane of O, with Ca2GeO2 at 1.32 Å beneath it as cut"}, "method": {"name": "r²SCAN on a slab, with HSE06 for the band edges that are marked so", "program": "dft", "known_error": "In our tests on ten faces, ionisation energies were on average 0.4 eV off in HSE06 and 0.8 in r²SCAN, and up to 1.1 and 1.7 too low (MgO), and seven faces' affinities 0.3 and 0.4 eV off on average, and up to 0.9 and 1.2; the surface energy is untested."}, "notes": ["The band edges are the crystal's own, and leave out the face's states in the gap.", "The cut leaves half of one plane on each side, and a face that ends in a whole plane can have very different values.", "The cut breaks 25.9 Ca–O (2.53 to 2.64 Å) and 6.5 Ge–O (1.87 Å) bonds per nm², for the two new faces together.", "The slab is bare and stoichiometric. A learned potential (PET-OMat) chose its cut and starting positions, from which r²SCAN relaxed it, with its middle held. A reconstruction may have been missed.", "The remaining notes are on the crystal's structure and ground state.", "A real form can lie above another if it is made at high pressure or temperature. DFT can also misrank two forms, as r²SCAN puts rutile above anatase, and hcp Co above bcc.", "The gap in r²SCAN is typically 20 to 30% too narrow, by our tests."], "caution": "Some of these results are doubtful; see the notes after them.", "structure": {"cell": {"a": 3.73, "c": 11.706}, "sites": [["Ca", "4e", 0, 0, 0.3543], ["Ge", "2a", 0, 0, 0], ["O", "4c", 0, 0.5, 0], ["O", "4e", 0, 0, 0.1614]], "relaxed_in": "r²SCAN", "starting_structure": "a calculated one from the Materials Project", "slab": {"atoms": 42, "thickness_A": 15.8, "surface_cell": {"a": 5.28, "b": 6.42, "gamma": 114.3}}}, "values": {"surface_energy_J_per_m2": 1.05, "ionisation_energy_eV": 6.53, "electron_affinity_eV": 2.5, "ionisation_energy_hse06_eV": 7.25, "electron_affinity_hse06_eV": 2.16, "gap_at_face_eV": 3.56, "empty_surface_states_below_conduction_bottom_eV": 0.47, "tensile_surface_stress_averaged_over_directions_N_per_m": 1.0, "outer_atoms_move_out_from_slab_middle_A": {"O": -0.23}}, "ground_state": {"method": "r²SCAN", "program": "dft", "energy_above_hull_meV_per_atom": 99, "magnetic_order": "none"}, "notes_on_the_results": {"notes": ["Relaxed in a learned potential, the crystal itself gains a little by distorting, which may have lowered this surface energy by up to 0.06 J/m².", "The remaining notes are on the crystal's structure and ground state.", "The crystal lies 99 meV per atom above another structure of this formula, a measured one (COD 2104154) in space group Pnma."]}, "run_times": {"this_property": ["The learned potential PET-OMat, first guess at the structure, which DFT may not use (7 atoms): 10 s on 4 vCPUs (AMD EPYC).", "The learned potential PET-OMat, screening and relaxations of candidate slabs, 3 runs (at most 128 atoms): from 61 s (1 face) to 8.7 min (13 faces) on 16 vCPUs, summing to 11 min.", "r²SCAN relaxation in a fixed cell (21 atoms, 25 k-points, cell with vacuum, 4 steps): 11 s on 4 vCPUs (AMD EPYC).", "r²SCAN relaxation in a fixed cell, 5 runs (cell with vacuum): from 5 s (28 atoms, 25 k-points, 2 steps) to 49 s (84 atoms, 9 k-points, 9 steps) on 16 vCPUs (AMD EPYC), summing to 2.5 min.", "r²SCAN single point, 9 runs: from 5 s (7 atoms, 180 k-points) to 47 s (42 atoms, 16 k-points, cell with vacuum) on 4 vCPUs (AMD EPYC), summing to 2.4 min.", "r²SCAN single point, 2 runs (12 k-points, cell with vacuum): 22 s (56 atoms) and 33 s (84 atoms) on 16 vCPUs (AMD EPYC).", "r²SCAN single point with band energies, 3 runs (cell with vacuum): from 14 s (28 atoms, 36 k-points, bands at 23 k-points) to 95 s (84 atoms, 12 k-points, bands at 20 k-points) on 16 vCPUs (AMD EPYC), summing to 2.8 min.", "r²SCAN single point with band energies, 2 runs (7 atoms, bands at 1 k-point): 4 s (75 k-points) and 5 s (147 k-points) on 4 vCPUs (AMD EPYC).", "HSE06 single point with band energies (7 atoms, 75 k-points, bands at 3 k-points): 8 s on 16 vCPUs (AMD EPYC).", "HSE06 single point, 2 runs (cell with vacuum): 43 s (21 atoms, 16 k-points) and 2.3 min (28 atoms, 9 k-points) on 16 vCPUs (AMD EPYC).", "Together these used 5.7 vCPU-hours.", "These runs were for 3 cuts of its faces together."]}}